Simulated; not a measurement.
{"formula": "BaZn2(AsO4)2", "space_group": "P2_1/c", "property": "band gap", "method": {"name": "HSE06, without phonons or spin–orbit coupling, but for the values that name the coupling", "program": "dft"}, "structure": {"cell": {"a": 8.831, "b": 10.027, "c": 9.405, "beta": 91.41}, "sites": [["Ba", "4e", 0.2491, 0.0855, 0.1097], ["Zn", "4e", 0.0804, 0.6857, 0.0568], ["Zn", "4e", 0.4291, 0.0758, 0.7194], ["As", "4e", 0.0598, 0.0861, 0.7431], ["As", "4e", 0.4476, 0.7007, 0.067], ["O", "4e", 0.0093, 0.0638, 0.3076], ["O", "4e", 0.06, 0.1958, 0.6081], ["O", "4e", 0.0547, 0.6308, 0.6226], ["O", "4e", 0.2364, 0.08, 0.8174], ["O", "4e", 0.282, 0.6424, 0.0018], ["O", "4e", 0.4195, 0.1942, 0.5594], ["O", "4e", 0.4383, 0.6381, 0.6206], ["O", "4e", 0.4903, 0.1032, 0.2959]], "relaxed_in": "r²SCAN", "starting_structure": "a measured one from the Crystallography Open Database"}, "values": {"band_gap_eV": 5.2, "gap_type": "direct", "valence_top_at": "Γ", "conduction_bottom_at": "Γ", "least_direct_gap_eV": 5.2, "band_gap_with_spin_orbit_eV": 5.2}, "ground_state": {"method": "r²SCAN", "program": "dft", "energy_above_hull_meV_per_atom": 0, "band_gap_eV": 3.88, "magnetic_order": "none"}, "notes_on_the_results": {"notes": ["Spin–orbit coupling doesn't change the gap in r²SCAN on this structure, and so is taken not to change HSE06's."], "on_the_method": {"known_error": "In our tests on crystals other than halides to which it gave 4 to 6 eV, HSE06 missed 14 measured band gaps by 0.4 eV on average, nearly always too narrow, and 28 edges of absorption by as much, either way."}}, "run_times": {"this_property": ["HSE06 single point with band energies (52 atoms, 8 k-points, bands at 4 k-points): 67 s on 32 vCPUs (AMD EPYC).", "r²SCAN+SOC single point with band energies (52 atoms, 16 k-points, with a search for the band edges over many further k-points): 85 s on 16 vCPUs (AMD EPYC).", "Together these used 58 vCPU-minutes.", "Of these, the runs added for a study of the band edges with spin–orbit coupling (methods run: r²SCAN+SOC) used 23 vCPU-minutes.", "A calculation may also rest on runs that weren't added for it."]}}